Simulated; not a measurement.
{"formula": "La2Au3Ga4Al", "space_group": "P-4m2", "property": "optical response and colour of a metal", "method": {"name": "r²SCAN", "program": "dft", "known_error": "In our tests on 21 metals, its reflectance near 633 nm missed the measured one by 4 percentage points in the median, but by 19 to 28 in copper, TiN and AuAl₂, and in an earlier test by 38 in VN."}, "notes": ["The spectrum is that of independent particles, without local fields or spin–orbit coupling. The free electrons' damping isn't calculated, but taken as 0.1 eV. The transitions between bands are smeared by 0.1 eV, and their lifetimes, which would smooth peaks and dips, are left out.", "A reflectance is a flat surface's at normal incidence, and the colour is that of its mirror reflection in daylight. They and ε are means over polarisations. The film is free-standing and has that mean ε, and the sunlight is AM1.5G. The sphere is far smaller than the wavelength, and a value for a range is a mean over photon energy.", "r²SCAN puts the filled d bands of Au too high, so any transitions from them begin too low, in a true metal by some tenths of an eV. r²SCAN misplaces the f levels of La, so the transitions from or to them are unreliable.", "The lowest plasmon is taken as the first energy at which ε₁ rises through zero with an ε₂ under 2, or under 5 if that zero is sharp. The strongest peak of energy loss can lie far higher. Over 8 eV ε₁ often grazes zero, so the plasmon can be many eV wide, and another zero could have counted. Its energy hasn't been tested against measurement."], "structure": {"cell": {"a": 4.349, "c": 10.907}, "sites": [["La", "2g", 0, 0.5, 0.2512], ["Au", "1a", 0, 0, 0], ["Au", "2g", 0, 0.5, 0.6309], ["Ga", "1c", 0.5, 0.5, 0.5], ["Ga", "1d", 0, 0, 0.5], ["Ga", "2g", 0, 0.5, 0.8631], ["Al", "1b", 0.5, 0.5, 0]], "relaxed_in": "r²SCAN", "starting_structure": "a calculated one from the Alexandria database"}, "values": {"unscreened_plasma_energy_of_free_electrons_eV": 4.72, "least_unscreened_plasma_energy_over_polarisations_eV": 3.53, "polarisation_of_plasmon_and_onset": "across c", "lowest_plasmon_eV": 13.19, "interband_onset_eV": null, "reflectance_percent": {"450 nm": 52, "550 nm": 54, "633 nm": 55, "650 nm": 55}, "permittivity_at_633_nm": {"ε1": -1.3, "ε2": 21}, "interband_ε2": {"0.5 eV": 67, "0.75 eV": 30, "1 eV": 27, "1.25 eV": 19, "1.5 eV": 17, "2 eV": 21, "3 eV": 13, "5 eV": 7.5}, "plasmonic_quality_−ε1/ε2_at_633_nm": 0.06, "colour_CIELAB": {"L*": 78, "a*": 2, "b*": 2, "C*": 3}, "sunlight_absorbed_by_an_opaque_piece_percent": 41, "daylight_through_a_10_nm_film_percent": 26, "width_of_hyperbolic_range_eV": 0.0, "absorption_of_a_small_sphere_in_water_um2_per_um3": {"400 to 700 nm": 16, "700 to 1350 nm": 6.6}, "mean_interband_ε2_from_800_to_2500_nm": 28}, "ground_state": {"method": "r²SCAN", "program": "dft", "energy_above_hull_meV_per_atom": 20, "magnetic_order": "none"}, "notes_on_the_results": {"notes": ["The free electrons' plasma energy is 4.72 eV (5.2 across c and 3.5 along c). The plasmon is given for light polarised across c, where the crystal conducts best. That polarisation's ε₁ first rises through zero at 1.51 eV, but with an ε₂ of 18 that is too damped to count as a plasmon. The lowest zero that is sharp, or has little loss, is the plasmon at 13.19 eV.", "Up to 8 eV, the mean ε₂ of the transitions between bands has a local peak of 21 at 1.8 eV. For light polarised across c, the ε₂ of the transitions between bands is already over 1 at 0.3 eV, the lowest energy that is looked at, so no onset is given. A clear window, in which it stays under 1 just above the plasmon, is looked for only where the plasmon lies under 5 eV.", "At 633 nm, by axis, ε is −2.0 + 24i across c and 0.20 + 16i along c. Depending on the polarisation, it reflects 58% across c and 50% along c, a contrast of 8 points.", "The absorption of a small sphere of it in water has no strong, clear peak between 0.5 and 5 eV, but rises to 73 μm² per μm³ by 5 eV. The sphere's plasmon needs ε₁ near −3.5 and a small ε₂.", "From 1.93 eV to 2.75 eV, ε₁ is negative for one polarisation and positive for another, and that is the widest of several such stretches. But to count as hyperbolic it has to be larger in size than ε₂ in both, and no such range is 0.05 eV wide. Within that stretch it comes nearest at 2.43 eV, where ε is −2.4 + 15i across c and 2.3 + 14i along c."]}, "run_times": {"this_property": ["r²SCAN single point with independent-particle optics (10 atoms, 294 k-points, 147-point k-mesh for the optics, 153 bands, k·p interpolation between the k-points): 84 s on 4 vCPUs (AMD EPYC)."]}}